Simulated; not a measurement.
{"formula": "C12H12AgN3O3S", "space_group": "P-1", "property": "relaxed structure and formation energy", "method": {"name": "r²SCAN+rVV10", "program": "dft", "known_error": "On molecular and organic crystals with hydrogen in our tests, none with a Hubbard U, it put 14 formation energies 0.1 eV per atom below their measured enthalpies, and made volumes 5% too small, on average. Its competing phases and elements may have used any of our builds. Put on one zero, their energies agreed within 0.13 meV per atom in nine of ten, but about one magnetic run in fifty ended in another state."}, "notes": ["The hull is built from a list of measured and predicted phases of these elements, in the same method. Most of those were relaxed by a learned potential and then loosely by DFT, which in a few left the potential's cell as it was.", "In our tests the cohesive energies of 22 transition metals missed by 0.4 eV per atom on average, and a compound carries its elements' errors in proportion.", "The formation energy leaves out zero-point energy, which matters with so much hydrogen.", "An organic compound can lie far above the hull and still keep, since its bonds change only over high barriers.", "The groups are judged by their atoms' distances, and leave out bonds to metals.", "A label such as C1 counts that element's sites, in the structure's order.", "The formation energy is relative to fcc Ag, graphite, O₂ molecules, N₂ molecules, H₂ molecules and orthorhombic S₈.", "Our list of phases has no other structure of this formula, so none was compared.", "r²SCAN+rVV10 puts Cu's and Ag's filled d levels too high, so such a compound's gap is typically 0.6 to 1.1 eV too narrow, and can close."], "structure": {"cell": {"a": 7.502, "b": 7.843, "c": 12.008, "alpha": 88.41, "beta": 77.82, "gamma": 69.57}, "sites": [["Ag", "2i", 0.2225, 0.3275, 0.2208], ["C", "2i", 0.061, 0.7717, 0.9043], ["C", "2i", 0.0827, 0.7646, 0.1006], ["C", "2i", 0.0928, 0.267, 0.8747], ["C", "2i", 0.0884, 0.7844, 0.5848], ["C", "2i", 0.1436, 0.4785, 0.5752], ["C", "2i", 0.1611, 0.7827, 0.9869], ["C", "2i", 0.1838, 0.2754, 0.9624], ["C", "2i", 0.1847, 0.7749, 0.1932], ["C", "2i", 0.225, 0.7711, 0.4844], ["C", "2i", 0.2824, 0.4521, 0.475], ["C", "2i", 0.3232, 0.6015, 0.4267], ["C", "2i", 0.4696, 0.5806, 0.3176], ["O", "2i", 0.3597, 0.0881, 0.6305], ["O", "2i", 0.386, 0.0372, 0.2964], ["O", "2i", 0.3798, 0.8529, 0.7337], ["N", "2i", 0.0457, 0.6417, 0.6298], ["N", "2i", 0.1092, 0.256, 0.0716], ["N", "2i", 0.4489, 0.9682, 0.689], ["H", "2i", 0.0102, 0.9145, 0.6315], ["H", "2i", 0.0852, 0.7998, 0.2766], ["H", "2i", 0.1183, 0.788, 0.8157], ["H", "2i", 0.109, 0.3638, 0.6129], ["H", "2i", 0.1601, 0.2813, 0.7875], ["H", "2i", 0.2508, 0.8799, 0.1798], ["H", "2i", 0.2583, 0.8898, 0.4527], ["H", "2i", 0.2969, 0.8081, 0.9616], ["H", "2i", 0.3206, 0.3, 0.9452], ["H", "2i", 0.3581, 0.3161, 0.4361], ["H", "2i", 0.4065, 0.5458, 0.6864], ["H", "2i", 0.5185, 0.6968, 0.3073], ["S", "2i", 0.3808, 0.555, 0.1906]], "relaxed_in": "r²SCAN+rVV10", "before_relaxation": {"source": "a measured one from the Crystallography Open Database", "space_group": "P-1", "cell": {"a": 7.573, "b": 8.089, "c": 12.347, "alpha": 87.57, "beta": 78.35, "gamma": 70.19}, "sites": [["Ag", "2i", 0.2021, 0.3316, 0.2269], ["C", "2i", 0.0712, 0.7669, 0.9046], ["C", "2i", 0.0788, 0.765, 0.0971], ["C", "2i", 0.094, 0.2649, 0.8843], ["C", "2i", 0.0962, 0.7728, 0.577], ["C", "2i", 0.1547, 0.4771, 0.5734], ["C", "2i", 0.1628, 0.7803, 0.988], ["C", "2i", 0.1755, 0.2766, 0.9726], ["C", "2i", 0.1756, 0.7731, 0.1908], ["C", "2i", 0.223, 0.7622, 0.4781], ["C", "2i", 0.2829, 0.4551, 0.4741], ["C", "2i", 0.3166, 0.6006, 0.4239], ["C", "2i", 0.4565, 0.584, 0.3154], ["O", "2i", 0.359, 0.0812, 0.648], ["O", "2i", 0.3793, 0.0402, 0.2952], ["O", "2i", 0.4074, 0.8408, 0.7368], ["N", "2i", 0.0591, 0.6337, 0.6255], ["N", "2i", 0.0966, 0.2618, 0.0778], ["N", "2i", 0.4585, 0.9623, 0.6974], ["H", "2i", 0.0331, 0.8826, 0.612], ["H", "2i", 0.0837, 0.797, 0.2604], ["H", "2i", 0.129, 0.7784, 0.832], ["H", "2i", 0.1332, 0.3781, 0.606], ["H", "2i", 0.1549, 0.2771, 0.8126], ["H", "2i", 0.231, 0.866, 0.1794], ["H", "2i", 0.2453, 0.8624, 0.4482], ["H", "2i", 0.2796, 0.7995, 0.9714], ["H", "2i", 0.2923, 0.2958, 0.958], ["H", "2i", 0.346, 0.3438, 0.4413], ["H", "2i", 0.4301, 0.5173, 0.6824], ["H", "2i", 0.4952, 0.6873, 0.3075], ["S", "2i", 0.3628, 0.5605, 0.1937]]}}, "values": {"formation_energy_eV_per_atom": -0.07, "energy_above_hull_meV_per_atom": 352, "cohesive_energy_eV_per_atom": 4.75, "band_gap_eV": 2.97, "gap_is_direct": false, "least_direct_gap_eV": 3.0, "density_g_per_cm3": 1.98, "volume_Å3_per_atom": 10.1, "magnetic_order": "none", "covalent_groups_of_non_metals_per_formula_unit": {"C12H12N2S": 1, "NO3": 1}, "dimensions_of_bonding": 1, "is_polar": false, "nearest_neighbours_Å": {"C–H": 1.08, "O–N": 1.24, "C–N": 1.34, "C–C": 1.38, "C–S": 1.83, "Ag–N": 2.3}, "neighbours": {"Ag": "2 N at 2.30 and 2.34 Å, 2 O at 2.43 and 2.98 Å and 1 S at 2.45 Å", "C1, C4, C5 and C7": "1 H at 1.08 to 1.09 Å, 1 N at 1.34 Å and 1 C at 1.38 to 1.39 Å (N–C–C 123°)", "C2 and C11": "3 C at 1.39 to 1.49 Å", "C3, C6, C9 and C10": "1 H at 1.08 Å and 2 C at 1.38 to 1.39 Å (C–C–C 119°)", "C8 and C12": "2 H at 1.09 Å (110° apart), 1 C at 1.49 Å and 1 S at 1.83 Å (C–C–S 107 to 114°)", "O1": "1 N at 1.24 Å", "O2": "1 N at 1.27 Å and 1 Ag at 2.43 Å (N–O–Ag 110°)", "O3": "1 N at 1.25 Å and 1 Ag at 2.98 Å (N–O–Ag 84°)", "N1 and N2": "2 C at 1.34 Å (118° apart) and 1 Ag at 2.30 to 2.34 Å", "N3": "3 O (1 at 1.24, 1 at 1.25 and 1 at 1.27 Å)", "H1, H2, H3, H4, H5, H6, H7, H8, H9, H10, H11 and H12": "1 C at 1.08 to 1.09 Å", "S": "2 C at 1.83 Å (102° apart) and 1 Ag at 2.45 Å"}, "shortest_distances_of_other_pairs_Å": {"Ag–C": 3.16}, "lowest_mixture_of_other_formulas": [{"formula": "C", "share_of_atoms": 0.344}, {"formula": "(NH4)2CO3·H2O", "space_group": "Pnma", "share_of_atoms": 0.266, "formation_energy_eV_per_atom": -0.855, "structure_is_from": "OQMD"}, {"formula": "(NH4)2S", "space_group": "Fm-3m", "share_of_atoms": 0.172, "formation_energy_eV_per_atom": -0.377, "structure_is_from": "OQMD"}, {"formula": "NH4CH2O2N", "space_group": "Ibam", "share_of_atoms": 0.172, "formation_energy_eV_per_atom": -0.731, "structure_is_from": "the Materials Project"}, {"formula": "Ag2S", "space_group": "P2_1/c", "share_of_atoms": 0.047, "formation_energy_eV_per_atom": -0.107, "structure_is_from": "the Materials Project"}], "energy_above_that_mixture_meV_per_atom": 352}, "measured": ["Measured at 298 K: a = 7.573 Å, b = 8.089 Å, c = 12.347 Å, α = 87.57°, β = 78.35° and γ = 70.19° (Park et al., Crystal Growth & Design, 2010; COD 4502002). The relaxed volume is 7.2% smaller. In the measured cell, the relaxed fractional coordinates put every atom but H within 0.22 Å of its measured place, and every H within 0.34 Å. A measured place of H is often rough, above all where it was found with X-rays, which hardly see H and put it too near the atom that it is bonded to."], "notes_on_the_results": {"notes": ["DFT reaches this structure both by itself and after a learned potential has taken the relaxation's first steps. No distortion of lower symmetry was looked for, except any that an order of spins or orbitals brings, so the crystal may be unstable against one.", "Its volume ends 7% smaller than in the measured structure from which it began. The calculation leaves out thermal and zero-point expansion.", "Through its 2 O and 1 S, Ag shares an edge with 1 N. Through its 3 O, N3 shares an edge with 1 Ag. That count leaves out C.", "The strongest bonds, judged by their lengths, form chains, and the shortest contact between those is O–H at 2.22 Å. Between atoms other than H it is C–O at 3.04 Å.", "No moments survive from a start with parallel spins.", "The band gap is indirect, from the zone-boundary point k = (0, 0, 0.5) to the zone-boundary point k = (0.5, 0.5, 0). The least direct gap lies at Γ. Here k is in the reciprocal axes of the conventional cell."]}, "run_times": {"relaxation_and_ground_state": ["The learned potential PET-MAD, first guess at the structure, which DFT may not use (64 atoms): 46 s on 4 vCPUs (AMD EPYC).", "r²SCAN+rVV10 single point, 2 runs (64 atoms, 18 k-points, spin-polarised): 25 to 30 s each on 16 vCPUs (AMD EPYC).", "r²SCAN+rVV10 relaxation, 5 runs (64 atoms): from 22 s (18 k-points, 2 steps) to 66 s (18 k-points, 15 steps) on 16 vCPUs (AMD EPYC), summing to 3.0 min.", "r²SCAN+rVV10 single point with band energies, 2 runs (64 atoms, 18 k-points): 29 s (bands at 60 k-points) and 36 s (bands at 96 k-points) on 16 vCPUs (AMD EPYC).", "Together these used 82 vCPU-minutes."]}}